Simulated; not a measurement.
{"formula": "ZnH2C4O4", "space_group": "C2/c", "property": "Bader charges", "method": {"name": "r²SCAN, with Bader's analysis of the density", "program": "our DFT code", "known_error": "In our tests on over 100 crystals, our DFT code's and VASP's mean charges of an element differed by 0.01 e in the median, and by about 0.3 e at most, in perchlorates, where our DFT code's match a calculation with all the electrons."}, "notes": ["Sites are numbered by element in the order of the structure's list, and are given only where an element's atoms differ by 0.05 e or more.", "A Bader charge is not an oxidation state: in a salt it's usually smaller, and in an alloy it also counts how the atoms share the space.", "Our own script averages the atoms' charges, and gives any maximum of the density on a bond between two like atoms of a non-metal or metalloid to those atoms.", "The remaining notes are on the crystal's structure and ground state.", "The gap in r²SCAN is typically 20 to 30% too narrow, by our tests."], "structure": {"cell": {"a": 8.241, "b": 5.296, "c": 11.351, "beta": 104.6}, "sites": [["Zn", "4e", 0, 0.1531, 0.25], ["H", "8f", 0.0827, 0.3042, 0.031], ["C", "8f", 0.2007, 0.2109, 0.0348], ["C", "8f", 0.2486, 0.0019, 0.6216], ["O", "8f", 0.1193, 0.3775, 0.3791], ["O", "8f", 0.1569, 0.0577, 0.6922]], "relaxed_in": "r²SCAN", "starting_structure": "a measured one from the Crystallography Open Database"}, "values": {"mean_charges_e": {"Zn": 1.41, "H": 0.13, "C": 0.84, "O": -1.25}, "charges_of_unlike_sites_e": {"C1": -0.03, "C2": 1.71}, "mean_basin_volumes_Å3": {"Zn": 11.0, "H": 5.2, "C": 8.2, "O": 16.4}}, "ground_state": {"method": "r²SCAN", "program": "our DFT code", "energy_above_hull_meV_per_atom": 189, "magnetic_order": "none"}, "run_times": {"this_property": ["Our DFT code, r²SCAN single point with Bader charges (22 atoms, 180 k-points): 13 s on 16 vCPUs (AMD EPYC)."]}}